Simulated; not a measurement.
{"formula": "C9H10N2O", "space_group": "P-1", "property": "refractive index and optical absorption", "method": {"name": "r²SCAN+rVV10 by independent particles, moved to HSE06's gap, without excitons, local fields, phonons or spin–orbit coupling", "program": "dft", "known_error": "In our tests on three crystals of molecules or rare-gas atoms the refractive index was 6 to 9% too high, partly because their relaxed cells are denser than the measured ones."}, "notes": ["Local fields, which are strong in a molecule or a molecular ion, would lower the index most along its bonds, and can halve the birefringence, though they hardly changed a carbonate's.", "The onsets rest on HSE06's gap, which is too narrow in such crystals, and leave out excitons, which lower a real edge and so take back much of that error, or reverse it. In our two tests, that gap lay 0.3 and 0.4 eV above the measured edge of absorption.", "Coordinates of k are in the reciprocal axes of the conventional cell.", "The remaining notes are on the crystal's structure and ground state.", "In a crystal of molecules, the gap in r²SCAN+rVV10 was typically 35 to 45% narrower than by G₀W₀ in our tests."], "structure": {"cell": {"a": 7.109, "b": 8.029, "c": 8.185, "alpha": 61.07, "beta": 67.19, "gamma": 86.29}, "sites": [["C", "2i", -0.0055, 0.4339, 0.3207], ["C", "2i", 0.0111, 0.2634, 0.3097], ["C", "2i", 0.119, 0.6031, 0.1599], ["C", "2i", 0.152, 0.2606, 0.1404], ["C", "2i", 0.1818, 0.0885, 0.1155], ["C", "2i", 0.2597, 0.6039, 0.9831], ["C", "2i", 0.3706, 0.2118, 0.5332], ["C", "2i", 0.4192, 0.4721, 0.7898], ["C", "2i", 0.4861, 0.6668, 0.6854], ["H", "2i", 0.0932, 0.8671, 0.5652], ["H", "2i", 0.1198, 0.5709, 0.5424], ["H", "2i", 0.0699, 0.9659, 0.2495], ["H", "2i", 0.1111, 0.7366, 0.1629], ["H", "2i", 0.1648, 0.1131, -0.0214], ["H", "2i", 0.2665, 0.3007, 0.5833], ["H", "2i", 0.277, 0.0979, 0.5484], ["H", "2i", 0.3372, 0.0527, 0.0978], ["H", "2i", 0.4505, -0.014, 0.7209], ["H", "2i", 0.461, 0.3622, 0.7475], ["O", "2i", 0.4821, 0.1283, 0.6585], ["N", "2i", 0.2736, 0.4311, 0.9797], ["N", "2i", 0.39, 0.747, 0.8047]], "relaxed_in": "r²SCAN+rVV10", "starting_structure": "a measured one from the Crystallography Open Database"}, "values": {"refractive_index_at_long_wavelengths": 1.83, "electronic_permittivity": 3.35, "refractive_index_at_589_nm": 1.89, "refractive_index_at_589_nm_by_polarisation": {"at 22° from a": 1.58, "at 9° from b": 1.94, "at 57° from c": 2.13}, "birefringence_at_long_wavelengths": 0.467, "birefringence_at_589_nm": 0.55, "abbe_number": 16, "onset_of_direct_absorption_at_1_per_μm_eV": 3.87, "onset_above_band_gap_eV": 0.06, "onset_of_direct_absorption_at_10_per_μm_eV": 3.88, "direct_absorption_at_589_nm_per_μm": 0, "efficiency_of_an_ideal_solar_cell_0.5_μm_thick_by_direct_absorption_percent": 0.1}, "ground_state": {"method": "r²SCAN+rVV10", "program": "dft", "energy_above_hull_meV_per_atom": 176, "magnetic_order": "none"}, "notes_on_the_results": {"notes": ["Every transition is moved up by 0.69 eV, which makes the least direct gap 3.87 eV, as in HSE06. The band gap in HSE06 is 3.81 eV, and without phonons nothing is absorbed between the two.", "The transition across r²SCAN+rVV10's least direct gap, at a point near k = (0.07, 0.28, 0.25), is weak: its Kane energy 2|p|²/m is 0.73 eV, as a mean over polarisations. The first transition at that point whose mean Kane energy is 1 eV or more lies 0.76 eV higher. But absorption is strong just above that gap, so the transition across the least direct gap doesn't describe the edge.", "Some polarisation reaches 1 per μm at 3.87 eV, and each has done so by 4.44 eV. But they don't all reach it at once until 4.92 eV.", "Up to 11 eV, the mean ε₂, smoothed by 0.1 eV, has 6 peaks, of which the lowest in energy and the most prominent are 2.5 at 4.0 eV, 6.6 at 5.1 eV, 2.5 at 6.2 eV and 2.0 at 9.2 eV.", "The remaining notes are on the crystal's structure and ground state.", "Its volume ends 8% smaller than in the measured structure from which it began. The calculation leaves out thermal and zero-point expansion."]}, "run_times": {"this_property": ["HSE06 single point with band energies (44 atoms, 3×3×3 k-mesh, bands at 9 k-points): 48 s on 16 vCPUs (Intel Xeon).", "r²SCAN+rVV10 single point with independent-particle optics (44 atoms, 48 k-points, 160 bands, k·p interpolation between the k-points): 44 s on 16 vCPUs (Intel Xeon).", "r²SCAN+rVV10 single point with independent-particle optics (44 atoms, 48 k-points, 1 k-point for the optics, 60 empty bands): 22 s on 16 vCPUs (Intel Xeon).", "Together these used 30 vCPU-minutes."]}}